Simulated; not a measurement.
{"formula": "V2Mo3", "space_group": "R-3m", "property": "optical response and colour of a metal", "method": {"name": "r²SCAN", "program": "dft", "known_error": "In our tests on 21 metals, its reflectance near 633 nm missed the measured one by 4 percentage points in the median, but by 19 to 28 in copper, TiN and AuAl₂, and in an earlier test by 38 in VN."}, "notes": ["The spectrum is that of independent particles, without local fields or spin–orbit coupling. The free electrons' damping isn't calculated, but taken as 0.1 eV. The transitions between bands are smeared by 0.1 eV, and their lifetimes, which would smooth peaks and dips, are left out.", "A reflectance is a flat surface's at normal incidence, and the colour is that of its mirror reflection in daylight. They and ε are means over polarisations. The film is free-standing and has that mean ε, and the sunlight is AM1.5G. The sphere is far smaller than the wavelength, and a value for a range is a mean over photon energy. The dip is the lowest clear local minimum from 390 to 750 nm, and its place is only rough.", "The lowest plasmon is taken as the first energy at which ε₁ rises through zero with an ε₂ under 2, or under 5 if that zero is sharp. The strongest peak of energy loss can lie far higher. Over 8 eV ε₁ often grazes zero, so the plasmon can be many eV wide, and another zero could have counted. Its energy hasn't been tested against measurement."], "values": {"unscreened_plasma_energy_of_free_electrons_eV": 6.31, "least_unscreened_plasma_energy_over_polarisations_eV": 5.97, "polarisation_of_plasmon_and_onset": "none, as they are those of the mean ε", "lowest_plasmon_eV": 11.13, "interband_onset_eV": null, "reflectance_percent": {"450 nm": 58, "550 nm": 60, "633 nm": 61, "650 nm": 62}, "permittivity_at_633_nm": {"ε1": -1.9, "ε2": 30}, "dip_in_reflectance": {"wavelength_nm": 400, "reflectance_percent": 54}, "interband_ε2": {"0.5 eV": 74, "0.75 eV": 62, "1 eV": 50, "1.25 eV": 40, "1.5 eV": 32, "2 eV": 29, "3 eV": 22, "5 eV": 16}, "plasmonic_quality_−ε1/ε2_at_633_nm": 0.06, "colour_CIELAB": {"L*": 82, "a*": -1, "b*": 2, "C*": 2}, "sunlight_absorbed_by_an_opaque_piece_percent": 34, "daylight_through_a_10_nm_film_percent": 14, "width_of_hyperbolic_range_eV": 0.0, "absorption_of_a_small_sphere_in_water_um2_per_um3": {"400 to 700 nm": 10, "700 to 1350 nm": 3.6}, "mean_interband_ε2_from_800_to_2500_nm": 50}, "structure": {"cell": {"a": 4.337, "c": 13.447}, "sites": [["V", "6c", 0, 0, 0.3978], ["Mo", "3a", 0, 0, 0], ["Mo", "6c", 0, 0, 0.1994]], "relaxed_in": "r²SCAN", "starting_structure": "a calculated one from the Alexandria database"}, "ground_state": {"method": "r²SCAN", "program": "dft", "energy_above_hull_meV_per_atom": 0, "magnetic_order": "none"}, "notes_on_the_results": {"notes": ["The free electrons' plasma energy is 6.31 eV (6.5 across c and 6.0 along c). The mean ε₁ first rises through zero at 2.92 eV, but with an ε₂ of 22 that is too damped to count as a plasmon. The lowest zero that is sharp, or has little loss, is the plasmon at 11.13 eV.", "The mean ε₂ of the transitions between bands is already over 1 at 0.3 eV, the lowest energy that is looked at, so no onset is given. A clear window, in which it stays under 1 just above the plasmon, is looked for only where the plasmon lies under 5 eV.", "The absorption of a small sphere of it in water has no strong, clear peak between 0.5 and 5 eV, but rises to 24 μm² per μm³ by 5 eV. The sphere's plasmon needs ε₁ near −3.5 and a small ε₂.", "From 2.13 eV to 2.43 eV, ε₁ is negative for one polarisation and positive for another, and that is the widest of several such stretches. But to count as hyperbolic it has to be larger in size than ε₂ in both, and no such range is 0.05 eV wide. Within that stretch it comes nearest at 2.27 eV, where ε is −1.4 + 30i across c and 0.98 + 28i along c."]}, "run_times": {"this_property": ["r²SCAN single point with independent-particle optics (5 atoms, 800 k-points, 49 empty bands): 7.1 min on 4 vCPUs (AMD EPYC)."]}}